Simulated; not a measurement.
{"formula": "Hf2ZrTiN", "space_group": "P4/mmm", "property": "optical response and colour of a metal", "method": {"name": "r²SCAN", "program": "dft", "known_error": "In our tests on 21 metals, its reflectance near 633 nm missed the measured one by 4 percentage points in the median, but by 19 to 28 in copper, TiN and AuAl₂, and in an earlier test by 38 in VN."}, "notes": ["The spectrum is that of independent particles, without local fields or spin–orbit coupling. The free electrons' damping isn't calculated, but taken as 0.1 eV. The transitions between bands are smeared by 0.1 eV, and their lifetimes, which would smooth peaks and dips, are left out.", "A reflectance is a flat surface's at normal incidence, and the colour is that of its mirror reflection in daylight. They and ε are means over polarisations. The film is free-standing and has that mean ε, and the sunlight is AM1.5G. The sphere is far smaller than the wavelength, and a value for a range is a mean over photon energy. The dip is the lowest clear local minimum from 390 to 750 nm, and its place is only rough.", "These are the figures of the magnetic order that is given, and can change much with that order. The plasma energy and colour can be far off if the moments are false.", "The lowest plasmon is taken as the first energy at which ε₁ rises through zero with an ε₂ under 2, or under 5 if that zero is sharp. The strongest peak of energy loss can lie far higher. Over 8 eV ε₁ often grazes zero, so the plasmon can be many eV wide, and another zero could have counted. Its energy hasn't been tested against measurement.", "The remaining notes are on the crystal's structure and ground state.", "r²SCAN can give a metal moments that are too large, or that the real one lacks, and can choose the wrong order."], "values": {"unscreened_plasma_energy_of_free_electrons_eV": 2.87, "polarisation_of_plasmon_and_onset": "none, as they are those of the mean ε", "lowest_plasmon_eV": 9.93, "interband_onset_eV": null, "reflectance_percent": {"450 nm": 44, "550 nm": 47, "633 nm": 51, "650 nm": 53}, "permittivity_at_633_nm": {"ε1": -1.2, "ε2": 16}, "dip_in_reflectance": {"wavelength_nm": 440, "reflectance_percent": 44}, "interband_ε2": {"0.5 eV": 55, "0.75 eV": 55, "1 eV": 34, "1.25 eV": 31, "1.5 eV": 24, "2 eV": 15, "3 eV": 15, "5 eV": 8.4}, "plasmonic_quality_−ε1/ε2_at_633_nm": 0.08, "colour_CIELAB": {"L*": 74, "a*": 2, "b*": 4, "C*": 4}, "sunlight_absorbed_by_an_opaque_piece_percent": 45, "daylight_through_a_10_nm_film_percent": 31, "width_of_hyperbolic_range_eV": 0.0, "absorption_of_a_small_sphere_in_water_um2_per_um3": {"400 to 700 nm": 16, "700 to 1350 nm": 5.6}, "mean_interband_ε2_from_800_to_2500_nm": 39}, "structure": {"cell": {"a": 4.425, "c": 4.549}, "sites": [["Hf", "2e", 0, 0.5, 0.5], ["Zr", "1a", 0, 0, 0], ["Ti", "1c", 0.5, 0.5, 0], ["N", "1b", 0, 0, 0.5]], "relaxed_in": "r²SCAN", "starting_structure": "a calculated one from the Alexandria database"}, "ground_state": {"method": "r²SCAN", "program": "dft", "energy_above_hull_meV_per_atom": 95, "magnetic_order": "antiferromagnetic"}, "notes_on_the_results": {"notes": ["The free electrons' plasma energy is 2.87 eV (2.9 across c and 2.8 along c). The mean ε₁ first rises through zero at 0.44 eV, but with an ε₂ of 67 that is too damped to count as a plasmon. The lowest zero that is sharp, or has little loss, is the plasmon at 9.93 eV.", "The mean ε₂ of the transitions between bands is already over 1 at 0.3 eV, the lowest energy that is looked at, so no onset is given. A clear window, in which it stays under 1 just above the plasmon, is looked for only where the plasmon lies under 5 eV.", "At 633 nm, depending on the polarisation, it reflects 50% across c and 53% along c, a contrast of 3 points.", "The absorption of a small sphere of it in water has no strong, clear peak between 0.5 and 5 eV, but rises to 61 μm² per μm³ by 5 eV. The sphere's plasmon needs ε₁ near −3.5 and a small ε₂.", "From 2.01 eV to 2.46 eV, ε₁ is negative for one polarisation and positive for another, and that is the widest of several such stretches. But to count as hyperbolic it has to be larger in size than ε₂ in both, and no such range is 0.05 eV wide. Within that stretch it comes nearest at 2.28 eV, where ε is 1.9 + 14i across c and −1.2 + 14i along c."]}, "run_times": {"this_property": ["r²SCAN single point with independent-particle optics (10 atoms, 8×8×8 k-mesh, 176 bands, k·p interpolation between the k-points, spin-polarised): 3.1 min on 16 vCPUs (Intel Xeon)."]}}